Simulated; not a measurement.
{"formula": "SrTeO3", "space_group": "P2_1/c", "property": "Seebeck coefficient against doping and temperature", "of": {"carriers": "electrons"}, "method": {"name": "Boltzmann equation at a constant relaxation time, on HSE06's bands with spin–orbit coupling, as our own script fitted them to its levels and r²SCAN's", "program": "The DFT code and BoltzTraP2 26.3.1"}, "notes": ["BoltzTraP2 interpolated the bands from 201 k-points that symmetry leaves distinct, and misses further points near the edges by about 1 meV.", "Each mass is that of one parabolic band with as many electrons and the same conductivity or Seebeck coefficient.", "The values without an axis are for grains of all orientations side by side. In so low a symmetry the axes are the conductivity's principal ones, which are found anew at each doping and temperature.", "While one sign of carrier conducts, the coefficient depends on how the relaxation time changes with energy, and not on its length. The second set of values has scattering in proportion to the density of states, which in doped crystals missed measurements by more, nearly always falling short, and sometimes had the wrong sign.", "The highest power factor is sought among the dopings of 10¹⁷ to 10²¹ per cm³ that give the coefficient the carriers' own sign, and leave the Fermi level within 0.5 eV of the gap.", "Doping only moves the Fermi level in the static crystal's bands, which is crude at 10²¹ per cm³. Phonon drag and polarons are left out, and whether the crystal can be so doped or so heated isn't calculated.", "The remaining notes are on the crystal's structure and ground state.", "The gap in r²SCAN is typically 20 to 30% too narrow, by our tests."], "caution": "Some of these results are doubtful; see the notes after them.", "structure": {"cell": {"a": 6.796, "b": 7.238, "c": 8.716, "beta": 126.73}, "sites": [["Sr", "4e", 0.139, 0.1286, 0.3695], ["Te", "4e", 0.372, 0.6689, 0.6048], ["O", "4e", 0.0881, 0.6839, 0.9799], ["O", "4e", 0.2221, 0.0297, 0.9368], ["O", "4e", 0.394, 0.5899, 0.8189]], "relaxed_in": "r²SCAN", "starting_structure": "a calculated one from the Materials Project"}, "values": {"net_doping_per_cm3": [1e+18, 1e+19, 1e+20, 1e+21], "seebeck_coefficient_microvolt_per_K": {"300 K": [-566, -368, -177, -39], "600 K": [-642, -444, -249, -83], "900 K": [-691, -493, -296, -118]}, "seebeck_coefficient_with_scattering_by_density_of_states_microvolt_per_K": {"300 K": [-534, -336, -148, -5], "600 K": [-602, -404, -208, -26], "900 K": [-642, -444, -246, -56]}, "seebeck_coefficient_by_axis_microvolt_per_K": {"best conducting": {"300 K": [-566, -368, -177, -44], "600 K": [-646, -448, -253, -89], "900 K": [-696, -497, -301, -122]}, "second": {"300 K": [-560, -362, -171, -27], "600 K": [-631, -433, -236, -60], "900 K": [-672, -474, -277, -90]}, "third": {"300 K": [-595, -397, -203, -51], "600 K": [-668, -470, -272, -117], "900 K": [-728, -530, -333, -163]}}, "conductivity_over_relaxation_time_1e18_per_ohm_m_s": {"300 K": [0.022, 0.22, 2.2, 17], "600 K": [0.02, 0.2, 2.0, 15], "900 K": [0.017, 0.17, 1.6, 13]}, "conductivity_over_relaxation_time_by_axis_1e18_per_ohm_m_s": {"best conducting": {"300 K": [0.035, 0.35, 3.4, 28], "600 K": [0.032, 0.32, 3.1, 26], "900 K": [0.027, 0.27, 2.7, 22]}, "second": {"300 K": [0.027, 0.27, 2.6, 17], "600 K": [0.023, 0.23, 2.2, 15], "900 K": [0.018, 0.18, 1.7, 12]}, "third": {"300 K": [0.0055, 0.055, 0.6, 5.5], "600 K": [0.0061, 0.061, 0.62, 5.7], "900 K": [0.0059, 0.059, 0.59, 5.5]}}, "fermi_level_above_the_conduction_band_bottom_eV": {"300 K": [-0.11, -0.05, 0.02, 0.19], "600 K": [-0.27, -0.15, -0.02, 0.17], "900 K": [-0.46, -0.28, -0.1, 0.14]}, "conductivity_mass_in_electron_masses": {"300 K": [1.3, 1.3, 1.3, 1.6], "600 K": [1.4, 1.4, 1.4, 1.8], "900 K": [1.7, 1.7, 1.7, 2.2]}, "seebeck_mass_in_electron_masses": {"300 K": [1.8, 1.7, 1.7, 1.3], "600 K": [1.6, 1.6, 1.6, 1.5], "900 K": [1.5, 1.5, 1.5, 1.5]}, "highest_power_factor_over_relaxation_time_1e10_W_per_m_K2_s": {"300 K": 7.0, "600 K": 15, "900 K": 21}, "doping_at_that_power_factor_per_cm3": {"300 K": 1e+20, "600 K": 3e+20, "900 K": 5e+20}, "seebeck_coefficient_at_that_power_factor_microvolt_per_K": {"300 K": -153, "600 K": -166, "900 K": -172}, "gap_of_these_bands_eV": 4.97}, "ground_state": {"method": "r²SCAN", "program": "dft", "energy_above_hull_meV_per_atom": 0, "magnetic_order": "none"}, "notes_on_the_results": {"notes": ["The bands are r²SCAN's, corrected by a fit to HSE06's own levels at 36 k-points. Near the edges the fit misses a point that is left out of it by about 1 meV, on average.", "The bands have a gap of 4.97 eV, against a gap of 4.11 eV in r²SCAN with spin–orbit coupling.", "Within 0.3 eV of their bottom, the conduction bands have minima at Γ (one valley) and at the zone-boundary point k = (0.5, 0, 0) (one valley, 0.28 eV higher). Here k is in the reciprocal axes of the conventional cell. Valleys with a barrier of under 15 meV between them count as one."], "on_the_method": {"known_error": "In our only tests with gaps over 1 eV in r²SCAN, on three oxides and TiCoSb, whose gaps reach 2.2 eV, it fell short of all 14 measured coefficients, typically by a third."}}, "run_times": {"this_property": ["r²SCAN+SOC single point with band energies, 6 runs (20 atoms, 36 k-points): from 26 s (bands at 12 k-points) to 56 s (bands at 64 k-points) on 16 vCPUs (AMD EPYC), summing to 4.2 min.", "Gaussian-process model of a hybrid's correction to the bands, 3 runs: 2 to 3 s each on 4 vCPUs (AMD EPYC), summing to 8 s.", "HSE06+SOC single point with band energies, 3 runs (20 atoms, 12 k-points, light settings): from 88 s (bands at 9 k-points) to 2.0 min (bands at 12 k-points) on 32 vCPUs (AMD EPYC), summing to 5.1 min.", "BoltzTraP2, band interpolation and Boltzmann transport (20 atoms, 14 bands, 201 irreducible k-points): 7 s on 4 vCPUs (AMD EPYC).", "BoltzTraP2, band interpolation and search for valleys (20 atoms, 14 bands, 201 irreducible k-points): 4 s on 4 vCPUs (AMD EPYC).", "Together these used 3.9 vCPU-hours."]}}